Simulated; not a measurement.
{"formula": "ErFeO3", "space_group": "Pnma", "property": "the electronic and static permittivities, Born charges and optical vibrations at Γ", "method": {"name": "the dielectric response, starting from the crystal as relaxed in B3LYP", "program": "our DFT code", "run_in": "B3LYP", "as_run": ["Our DFT code calculated the response to a field and the vibrations at Γ by perturbation theory in B3LYP, for the relaxed crystal, in its magnetic order. The force constants come from a coarser k-mesh than usual, on which soft polar vibrations come out too soft."], "by_quantity": ["birefringence: B3LYP, of the electrons alone, at long wavelengths; in size", "refractive index: B3LYP, of the electrons alone, at long wavelengths"], "in_general": "Perturbation theory gives the electronic permittivity and, except in most magnets, the Born charges. Where it can't take the ground state's functional, another stands in. Harmonic vibrations give the ions' part. Against measurements, r²SCAN's electronic permittivity was typically 5% off (HSE06's 2%), at worst 31% high or 66% low, and the top frequency 3%. Across 120 crystals, r²SCAN's static permittivity was typically 4% off below 20, and 21% above. Our DFT code gives the electrons' response and force constants. A repeat uses VASP. Our own scripts take slopes where runs give only forces or Berry phases, impose symmetry and sum rules, find the modes, and apply Gonze and Lee's formulas.", "caveats": ["Our PAW files hold the 4f electrons of Er in the core, as those of a trivalent ion, so its 4f moments and levels are left out unless a method treats that shell by name."]}, "notes": ["Our DFT code calculated the response to a field and the vibrations at Γ by perturbation theory in B3LYP, for the relaxed crystal, in its magnetic order. The force constants come from a coarser k-mesh than usual, on which soft polar vibrations come out too soft."], "structure": {"cell": {"a": 5.604, "b": 7.662, "c": 5.276}, "sites": [["Er", "4c", 0.0702, 0.25, 0.4794], ["Fe", "4a", 0, 0, 0], ["O", "4c", 0.4546, 0.25, 0.6197], ["O", "8d", 0.1946, 0.5615, 0.6929]], "relaxed_in": "B3LYP", "starting_structure": "a measured one from the Crystallography Open Database"}, "values": {"electronic_permittivity": 5.26, "static_permittivity": 31.2, "refractive_index": 2.294, "birefringence": 0.064, "lowest_optical_vibration_at_Γ_in_cm⁻¹": 69, "highest_vibration_at_Γ_without_the_longitudinal_shift_in_cm⁻¹": 638, "highest_vibration_at_Γ_with_the_longitudinal_shift_in_cm⁻¹": 640}, "notes_on_the_results": {"notes": ["Electronic permittivity ε∞, with the ions held: 5.41 along a, 5.12 along b and 5.26 along c, with a mean of 5.26. Well below the gap and above the vibrations, the mean gives a refractive index of 2.294, and the birefringence is 0.064.", "Born charges in e, as means over directions: Er +3.79, Fe +4.15, O1 −2.65 (principal values −3.26, −2.76 and −1.92), O2 −2.65 (principal values −3.46, −2.36 and −2.12).", "Static permittivity, with the ions free and the cell held: 27.9 along a, 36.2 along b and 29.6 along c, with a mean of 31.2. Of the 25.9 that the ions add to the mean, 5.30 comes from the vibration at 134 cm⁻¹ (kinetic energy 62% O, 26% Er and 12% Fe), 3.78 from that at 229 cm⁻¹ (68% Fe and 28% O) and 3.66 from that at 221 cm⁻¹ (58% O and 37% Fe). The lowest vibration that adds 0.1 or more is at 107 cm⁻¹ (79% Er and 19% Fe), and adds 0.25. The polar vibrations' mean frequency, weighted by what each adds and taken over inverse squares, is 196 cm⁻¹.", "Optical vibrations at Γ, without the longitudinal shift, run from 69 to 638 cm⁻¹, and number 57. The lowest one's kinetic energy is 78% Er and 13% O, and the highest one's 100% O. With the field that a long polar wave brings, the highest frequency in any direction is 640 cm⁻¹, and that vibration's kinetic energy is 81% O and 15% Fe."]}, "run_times": {"this_calculation": ["Our DFT code, B3LYP DFPT Γ-point phonons with their ground state (20 atoms, 24 k-points, spin-polarised): 44 min on 32 vCPUs (Intel Xeon).", "Our DFT code, B3LYP single point (20 atoms, 24 k-points, spin-polarised): 3.6 min on 16 vCPUs (Intel Xeon).", "Our DFT code, B3LYP DFPT permittivity and Born charges with their ground state (20 atoms, 24 k-points, spin-polarised): 12 min on 32 vCPUs (Intel Xeon).", "Together these used 31 vCPU-hours."]}}